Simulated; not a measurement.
{"formula": "Na5CoH8", "space_group": "Cmmm", "property": "band gap under pressure", "method": {"name": "r²SCAN, from cells of slightly less and more volume with the shape and atoms relaxed, at 0 K", "program": "dft", "known_error": "In our tests of r²SCAN on nine mostly stiff crystals without moments, the gap's dE/d ln V was on average 1.0 eV from the measured one and its dE/dP 7 meV per GPa, though a soft crystal's error per GPa can be many times that."}, "notes": ["The remaining notes are on the crystal's structure and ground state.", "The gap in r²SCAN is typically 20 to 30% too narrow, by our tests."], "structure": {"cell": {"a": 6.552, "b": 8.619, "c": 6.416}, "sites": [["Na", "2a", 0, 0, 0], ["Na", "8m", 0.25, 0.25, 0.2604], ["Co", "2d", 0, 0, 0.5], ["H", "4i", 0, 0.2616, 0], ["H", "4j", 0, 0.1801, 0.5], ["H", "8o", 0.1683, 0, 0.3306]], "relaxed_in": "r²SCAN", "starting_structure": "a calculated one, made by putting other elements into a structure from the Materials Project or the Crystallography Open Database and relaxing it with the learned potential PET-OMat"}, "values": {"gap_slope_with_pressure_meV_per_GPa": 69.2, "gap_slope_with_log_volume_eV": -1.67, "least_direct_gap_slope_with_log_volume_eV": -1.7, "hydrostatic_bulk_modulus_GPa": 24.1}, "ground_state": {"method": "r²SCAN", "program": "dft", "energy_above_hull_meV_per_atom": 49, "band_gap_eV": 2.54, "magnetic_order": "none"}, "notes_on_the_results": {"notes": ["With 2% less and more volume (steps of 0.02 in ln V), and the shape and atoms relaxed, the pressure changes by +0.50 and −0.46 GPa, which is a bulk modulus of 24.1 GPa. Each 1% of volume changes a by 0.42%, b by 0.29% and c by 0.30%.", "The r²SCAN gap changes by +33 meV when squeezed and by −33 meV when stretched, so dE/d ln V is −1.67 eV and dE/dP is 69.2 meV per GPa.", "The least direct gap changes by +34 meV when squeezed and by −34 meV when stretched, so its dE/d ln V is −1.70 eV and its dE/dP is 70.7 meV per GPa."]}, "run_times": {"this_property": ["r²SCAN relaxation in a fixed cell, 6 runs (14 atoms, 192 k-points): from 8 s (1 step) to 21 s (2 steps) on 16 vCPUs (Intel Xeon), summing to 88 s.", "r²SCAN single point with band energies, 3 runs (14 atoms, 60 k-points, bands at 33 k-points): 14 s each on 4 vCPUs (Intel Xeon), summing to 42 s.", "Together these used 26 vCPU-minutes."]}}